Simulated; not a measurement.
{"formula": "La6In2NF", "space_group": "Fm-3m", "property": "plasma frequency and Fermi velocity", "method": {"name": "r²SCAN+rVV10", "program": "The DFT code and BoltzTraP2 26.3.1", "known_error": "In our tests on 28 metals, its plasma frequencies missed the measured ones by 13% in the median and were mostly too high, most of all in the magnets Fe and FeSn, at 1.7 and 2.6 times the measured."}, "notes": ["BoltzTraP2 interpolated the bands from 195 irreducible k-points. The sums over the Fermi surface are at 300 K, without spin–orbit coupling. The plasma frequency is Drude's, unscreened. All electrons are taken to have one mean free path λ, which isn't calculated. Correlations that make electrons heavier are left out."], "structure": {"cell": {"a": 10.213}, "sites": [["La", "24e", 0.2428, 0, 0], ["In", "8c", 0.25, 0.25, 0.25], ["N", "4a", 0, 0, 0], ["F", "4b", 0.5, 0.5, 0.5]], "relaxed_in": "r²SCAN+rVV10", "starting_structure": "a calculated one from the Alexandria database"}, "values": {"plasma_frequency_eV": 3.04, "rms_fermi_velocity_1e5_m_per_s": 4.21, "resistivity_times_mean_free_path_1e-16_ohm_m2": 23.5}, "ground_state": {"method": "r²SCAN+rVV10", "program": "dft", "energy_above_hull_meV_per_atom": 4, "magnetic_order": "none"}, "notes_on_the_results": {"notes": ["On their own k-mesh, these sums have 0.53 states per eV and atom at the Fermi level."]}, "run_times": {"this_property": ["r²SCAN+rVV10 single point with band energies, 2 runs (10 atoms, 6×6×6 k-mesh): 13 s (bands at 20 k-points) and 15 s (bands at 35 k-points) on 4 vCPUs (AMD EPYC).", "r²SCAN+rVV10 single point with band energies, 5 runs (10 atoms, 6×6×6 k-mesh): from 11 s (bands at 84 k-points) to 21 s (bands at 320 k-points) on 16 vCPUs (AMD EPYC), summing to 83 s.", "BoltzTraP2, band interpolation and Boltzmann transport, 4 runs (10 atoms, 7 bands): from 4 s (84 irreducible k-points) to 6 s (195 irreducible k-points) on 4 vCPUs (AMD EPYC), summing to 21 s.", "Together these used 25 vCPU-minutes."]}}